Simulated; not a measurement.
{"formula": "RhPb", "space_group": "P6/mmm", "property": "an error bar on a formation energy", "method": {"name": "BEEF-vdW's ensemble, starting from the crystal as relaxed in r²SCAN", "program": "VASP 6.6.1", "settings": {"compare": "elements"}, "run_in": "BEEF-vdW", "as_run": ["Energies in BEEF-vdW, by VASP. Each spread is one standard deviation over its ensemble of functionals, with the structures and densities held.", "The crystal was relaxed again in BEEF-vdW, without spin, as its ground state had no moments, and its volume grew by 5.8%."], "by_quantity": ["formation energy: BEEF-vdW, with its ensemble's spread"], "in_general": "The crystal, its elements and competing phases are relaxed in BEEF-vdW, which has an ensemble of variants (Wellendorff et al., 2012). All variants are GGAs with the same dispersion, so their spread misses shared errors. Of our 124 nonmagnetic compounds, 65% had a measured enthalpy within one spread. BEEF-vdW's formation enthalpies averaged 0.18 eV per atom too shallow for insulators, 0.12 for carbides, nitrides and borides, and about right for intermetallics. VASP gives the energies, their parts, forces and stresses, and ASE makes the ensemble's members from the parts. Our own scripts step the structures to their minima, take differences between phases, and work out the members' spread and shares."}, "notes": ["Energies in BEEF-vdW, by VASP. Each spread is one standard deviation over its ensemble of functionals, with the structures and densities held.", "It wasn't set against any competing phase."], "structure": {"cell": {"a": 5.705, "c": 4.458}, "sites": [["Rh", "3f", 0.5, 0, 0], ["Pb", "1a", 0, 0, 0], ["Pb", "2d", "1/3", "2/3", 0.5]], "relaxed_in": "r²SCAN", "starting_structure": "a measured one from the Crystallography Open Database"}, "values": {"formation_energy_in_BEEF-vdW_in_eV_per_atom": -0.045, "spread_of_the_formation_energy_over_BEEF-vdW's_ensemble_in_eV_per_atom": 0.082}, "notes_on_the_results": {"notes": ["The crystal was relaxed again in BEEF-vdW, without spin, as its ground state had no moments, and its volume grew by 5.8%.", "Formation energy: −0.045 eV per atom, with a spread of 0.082, from fcc Rh (space group Fm-3m) and fcc Pb (space group Fm-3m)."], "on_the_method": {"uncertainty_of_the_calculation": {"formation energy": "0.08 eV per atom"}}}, "run_times": {"this_calculation": ["VASP, BEEF-vdW single point, 2 runs (6 atoms): 24 s (4×4×4 k-mesh, light settings) and 68 s (441 k-points) on 16 vCPUs (AMD EPYC).", "The learned potential PET-OMat, finite-difference Hessian to precondition DFT's relaxation, 2 runs (6 atoms): 10 to 11 s each on 4 vCPUs (AMD EPYC).", "VASP, BEEF-vdW relaxation, 2 runs (6 atoms, 4 steps): 2.8 min (189 k-points) and 3.8 min (441 k-points) on 16 vCPUs (AMD EPYC).", "VASP, BEEF-vdW single point with its error ensemble, 3 runs: from 15 s (1 atom, 15×15×15 k-mesh) to 77 s (6 atoms, 441 k-points) on 16 vCPUs (AMD EPYC), summing to 2.0 min.", "Together these used 2.7 vCPU-hours."]}}